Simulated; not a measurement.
{"formula": "Sr2CaTeO6", "space_group": "R-3", "property": "phonon spectrum", "method": {"name": "harmonic phonons by finite displacements in r²SCAN", "program": "The DFT code for the forces and phonopy 4.13 for the interpolation, with our own scripts for the force constants and sums", "known_error": "In our tests of r²SCAN on insulators without moments, the highest optical frequency at Γ, without any longitudinal shift, was typically 1.3% from the measured one (91 crystals) and the entropy at 298 K 1.2% (62), with nine in ten within about 6 and 4%, but one soft polar mode was 30% too low."}, "notes": ["The force constants are from frozen waves at 4 distinct wavevectors, on a superlattice that is at least 11 Å across.", "The LO–TO splitting is from Born charges and ε∞ found by perturbation theory with r²SCAN.", "The optical frequencies at Γ are without the shift of the longitudinal modes.", "The sums over the modes are given whether or not the crystal survives to each temperature, and leave out anharmonicity and thermal expansion.", "An instability between the calculated wavevectors could be missed, as could a weak one to a uniform strain.", "The Debye temperature is that of a Debye spectrum with the same mean frequency, and can lie far from the usual one, which rests on the sound waves.", "Wavevectors q are in the reciprocal axes of the conventional cell.", "The values leave out spin–orbit coupling.", "The remaining notes are on the crystal's structure and ground state.", "The gap in r²SCAN is typically 20 to 30% too narrow, by our tests."], "caution": "Some of these results are doubtful; see the notes after them.", "values": {"has_imaginary_modes": false, "highest_frequency_cm-1": 749, "optical_frequencies_at_gamma_cm-1": [43, 43, 94, 101, 146, 146, 162, 162, 226, 252, 252, 260, 283, 283, 339, 369, 395, 395, 395, 430, 430, 608, 608, 648, 661, 661, 746], "highest_longitudinal_frequency_at_gamma_cm-1": 749, "frequencies_at_zone_boundary_cm-1": {"q = (0, 1/2, 1)": [55, 83, 88, 89, 102, 123, 128, 135, 147, 159, 163, 240, 246, 249, 268, 288, 296, 337, 371, 403, 408, 426, 451, 483, 611, 651, 659, 666, 706, 739], "q = (1/2, 0, 1/2)": [58, 66, 77, 80, 88, 119, 121, 124, 153, 159, 182, 228, 259, 268, 277, 286, 290, 329, 377, 380, 398, 419, 462, 473, 607, 622, 650, 655, 745, 746], "q = (0, 0, 3/2)": [71, 71, 99, 102, 104, 104, 151, 151, 170, 170, 173, 219, 275, 277, 277, 279, 279, 331, 403, 403, 416, 416, 429, 433, 619, 619, 653, 653, 741, 748]}, "dispersion_cm-1": {"(ζ, 0, 0)": {"ζ = 0": [0, 0, 0, 43, 43, 94, 101, 146, 162, 162, 176, 226, 252, 255, 260, 283, 316, 339, 369, 395, 395, 430, 430, 481, 608, 608, 648, 661, 746, 749], "ζ = 3/4*": [72, 80, 84, 91, 100, 109, 133, 144, 152, 161, 169, 231, 257, 269, 278, 279, 297, 334, 375, 398, 403, 419, 451, 462, 618, 621, 652, 660, 737, 742], "ζ = 3/2": [55, 83, 88, 89, 102, 123, 128, 135, 147, 159, 163, 240, 246, 249, 268, 288, 296, 337, 371, 403, 408, 426, 451, 483, 611, 651, 659, 666, 706, 739]}, "(ζ, ζ, 0)": {"ζ = 0": [0, 0, 0, 43, 43, 94, 101, 146, 162, 162, 176, 226, 252, 255, 260, 283, 316, 339, 369, 395, 395, 430, 430, 481, 608, 608, 648, 661, 746, 749], "ζ = 1/3*": [56, 72, 78, 92, 105, 112, 125, 130, 142, 165, 177, 237, 243, 262, 279, 284, 294, 336, 376, 387, 400, 418, 469, 473, 611, 637, 652, 659, 729, 742], "ζ = 1/2": [55, 83, 88, 89, 102, 123, 128, 135, 147, 159, 163, 240, 246, 249, 268, 288, 296, 337, 371, 403, 408, 426, 451, 483, 611, 651, 659, 666, 706, 739]}, "(0, 0, ζ)": {"ζ = 0": [0, 0, 0, 43, 43, 101, 146, 146, 162, 162, 163, 226, 252, 252, 283, 283, 299, 340, 395, 395, 395, 430, 430, 438, 608, 608, 661, 661, 740, 746], "ζ = 3/4*": [40, 40, 85, 85, 93, 105, 147, 151, 151, 163, 163, 224, 260, 260, 285, 285, 289, 334, 396, 396, 412, 426, 426, 438, 613, 613, 657, 657, 740, 747], "ζ = 3/2": [71, 71, 99, 102, 104, 104, 151, 151, 170, 170, 173, 219, 275, 277, 277, 279, 279, 331, 403, 403, 416, 416, 429, 433, 619, 619, 653, 653, 741, 748]}}, "density_of_states": {"bin_width_cm-1": 40, "percent_of_modes": [1, 7, 13, 11, 5, 3, 10, 7, 3, 7, 6, 6, 0, 0, 0, 6, 7, 0, 6]}, "mean_frequency_cm-1": 324, "mean_frequency_by_element_cm-1": {"Sr": 121, "Ca": 269, "Te": 266, "O": 411}, "debye_temperature_of_the_mean_frequency_K": 622, "widest_gap_cm-1": 124, "branch_groups": [{"branches": 11, "range_cm-1": [0, 182], "kinetic_energy_percent": {"Sr": 50, "O": 31, "Te": 16}}, {"branches": 6, "range_cm-1": [219, 316], "kinetic_energy_percent": {"O": 50, "Ca": 40}}, {"branches": 1, "range_cm-1": [329, 340], "kinetic_energy_percent": {"O": 87}}, {"branches": 6, "range_cm-1": [369, 483], "kinetic_energy_percent": {"O": 84, "Te": 13}}, {"branches": 4, "range_cm-1": [607, 666], "kinetic_energy_percent": {"O": 95}}, {"branches": 2, "range_cm-1": [706, 749], "kinetic_energy_percent": {"O": 95}}], "zero_point_energy_meV_per_atom": 60.3, "vibrational_free_energy_meV_per_atom": {"50 K": 60, "100 K": 58, "200 K": 45, "298 K": 25, "600 K": -73, "1000 K": -260}, "vibrational_entropy_J_per_K_mol_atoms": {"50 K": 2.3, "100 K": 7.0, "200 K": 16.0, "298 K": 23.2, "600 K": 38.4, "1000 K": 50.6}, "isochoric_heat_capacity_J_per_K_mol_atoms": {"50 K": 4.4, "100 K": 9.6, "200 K": 16.3, "298 K": 19.7, "600 K": 23.3, "1000 K": 24.3}, "isochoric_specific_heat_at_298_K_J_per_g_K": 0.45, "mean_on_site_force_constant_N_per_m": {"Sr": 97, "Ca": 186, "Te": 776, "O": 200}, "rms_displacement_along_one_axis_at_298_K_Å": null, "rms_displacement_along_one_axis_at_0_K_Å": null, "rms_displacement_by_axis_at_298_K_Å": null}, "structure": {"cell": {"a": 5.869, "c": 14.03}, "sites": [["Sr", "6c", 0, 0, 0.2542], ["Ca", "3a", 0, 0, 0], ["Te", "3b", 0, 0, 0.5], ["O", "18f", 0.0339, 0.4475, 0.2457]], "relaxed_in": "r²SCAN", "starting_structure": "a calculated one from the Open Quantum Materials Database"}, "ground_state": {"method": "r²SCAN", "program": "dft", "energy_above_hull_meV_per_atom": 7, "magnetic_order": "none"}, "notes_on_the_results": {"notes": ["No mode is imaginary at the wavevectors that were calculated. Between them the interpolation dips to 13i cm⁻¹ in a few modes, which is probably its own error.", "The zone's boundary is listed only where a wave doubles the cell. The softest mode there has 62% of its kinetic energy on Sr and 38% on O. O moves furthest.", "The displacements are unsettled and may be far off, and the sums at 50 to 200 K are less sure than the rest, since they rest on the longest waves, which the interpolation makes too soft.", "The dispersion's lines are in the reciprocal axes of the conventional cell, and run from Γ up to the wave that doubles the primitive cell. A point with * is interpolated, which is least sure for the lowest branches, and can make a real mode imaginary. At ζ = 0 the longitudinal modes have their shift for that direction. Here the interpolation may well make the lowest modes too soft.", "The remaining notes are on the crystal's structure and ground state.", "The crystal lies 7 meV per atom above another structure of this formula, a measured one (COD 1536761) in space group P2_1/c."]}, "run_times": {"this_property": ["r²SCAN single point, 51 runs: from 7 s (10 atoms, 4×4×4 k-mesh) to 30 s (20 atoms, 32 k-points) on 4 vCPUs (AMD EPYC), summing to 17 min.", "r²SCAN DFPT permittivity and Born charges with their ground state (10 atoms, 4×4×4 k-mesh, further k-points of its own for the field's response): 9 s on 16 vCPUs (AMD EPYC).", "phonopy, phonon spectrum and thermal properties from given force constants (10 atoms): 2 s on 4 vCPUs (Intel Xeon).", "phonopy, phonon density of states from given force constants (10 atoms): 2 s on 4 vCPUs (Intel Xeon).", "phonopy, phonon dispersion from given force constants (10 atoms): 2 s on 4 vCPUs (Intel Xeon).", "Together these used 71 vCPU-minutes."]}}